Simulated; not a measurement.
{"formula": "Ag3ScF6", "space_group": "P6_322", "property": "relaxed structure and formation energy", "method": {"name": "r²SCAN", "program": "dft", "known_error": "On oxides and halides in our tests, it missed measured formation enthalpies by 0.07 eV per atom and volumes by 1% on average. Its competing phases and elements may have used any of our builds. Put on one zero, their energies agreed within 0.13 meV per atom in nine of ten, but about one magnetic run in fifty ended in another state."}, "notes": ["The hull is built from a list of measured and predicted phases of these elements, in the same method. Most of those were relaxed by a learned potential and then loosely by DFT, which in a few left the potential's cell as it was.", "In our tests the cohesive energies of 22 transition metals missed by 0.4 eV per atom on average, and a compound carries its elements' errors in proportion.", "A label such as Ag1 counts that element's sites, in the structure's order.", "The formation energy is relative to fcc Ag, hcp Sc (ferromagnetic in r²SCAN, unlike the real metal; the moments lower that metal by about 40 meV per Sc atom) and F₂ molecules.", "Our list of phases has no other structure of this formula, so none was compared.", "r²SCAN puts Cu's and Ag's filled d levels too high, so such a compound's gap is typically 1 to 2 eV too narrow, and can close."], "caution": "Some of these results are doubtful; see the notes after them.", "values": {"formation_energy_eV_per_atom": -2.363, "energy_above_hull_meV_per_atom": 45, "cohesive_energy_eV_per_atom": 4.15, "band_gap_eV": 2.13, "gap_is_direct": false, "least_direct_gap_eV": 2.17, "density_g_per_cm3": 5.25, "volume_Å3_per_atom": 15.27, "magnetic_order": "none", "dimensions_of_bonding": 3, "is_polar": false, "nearest_neighbours_Å": {"Sc–F": 2.02, "Ag–F": 2.34}, "neighbours": {"Ag1": "6 F at 2.47 Å [distorted AgF₆ trigonal prism]", "Ag2": "6 F (3 at 2.34 and 3 at 2.61 Å) [distorted AgF₆ trigonal prism]", "Sc": "6 F at 2.02 Å [ScF₆ octahedron, angles 87 to 98°]", "F": "1 Sc at 2.02 Å and 3 Ag (1 at 2.34, 1 at 2.47 and 1 at 2.61 Å)"}, "shortest_distances_of_other_pairs_Å": {"Ag–Sc": 3.3, "Ag–Ag": 3.34}, "lowest_mixture_of_other_formulas": [{"formula": "Ag2ScF5", "space_group": "Pnma", "share_of_atoms": 0.8, "formation_energy_eV_per_atom": -2.72, "structure_is_by_analogy": true}, {"formula": "AgF", "space_group": "P6_3/mmc", "share_of_atoms": 0.2, "formation_energy_eV_per_atom": -1.159, "structure_is_from": "our own calculations"}], "energy_above_that_mixture_meV_per_atom": 45}, "structure": {"cell": {"a": 5.696, "c": 10.866}, "sites": [["Ag", "2a", 0, 0, 0], ["Ag", "4f", "1/3", "2/3", 0.5541], ["Sc", "2c", "1/3", "2/3", 0.25], ["F", "12i", 0.0649, 0.3748, 0.1363]], "relaxed_in": "r²SCAN", "before_relaxation": {"source": "a calculated one from the Alexandria database", "space_group": "P6_322", "cell": {"a": 5.898, "c": 10.777}, "sites": [["Ag", "2a", 0, 0, 0], ["Ag", "4f", "1/3", "2/3", 0.5651], ["Sc", "2c", "1/3", "2/3", 0.25], ["F", "12i", 0.069, 0.3805, 0.1353]]}}, "notes_on_the_results": {"notes": ["DFT reaches this structure both by itself and after a learned potential has taken the relaxation's first steps. No distortion of lower symmetry was looked for, except any that an order of spins or orbitals brings, so the crystal may be unstable against one.", "In a separate calculation of its elastic constants at 0 K, a strain lowered the structure's energy, so it came out mechanically unstable. These values are for it undistorted.", "Through its 6 F, Ag1 shares edges with 6 Ag, and corners with 6 Sc. Through its 6 F, Ag2 shares a face with 1 Sc, edges with 6 Ag, and corners with 3 Sc. Through its 6 F, Sc shares faces with 2 Ag, and corners with 12 Ag.", "The AgF in the mixture lies 20 meV per atom below a measured form, which is in space group Fm-3m (COD 9008598).", "No moments survive from a start with parallel spins.", "The band gap is indirect, from M to Γ. The least direct gap lies at Γ."]}, "run_times": {"relaxation_and_ground_state": ["The learned potential PET-MAD, first guess at the structure, which DFT may not use (20 atoms): 13 s on 4 vCPUs (Intel Xeon).", "r²SCAN single point, 3 runs (20 atoms): from 18 s (32 k-points, spin-polarised) to 36 s (196 k-points) on 4 vCPUs (AMD EPYC), summing to 79 s.", "r²SCAN relaxation, 3 runs (20 atoms, 32 k-points): from 18 s (5 steps) to 30 s (9 steps) on 4 vCPUs (AMD EPYC), summing to 72 s.", "r²SCAN single point with band energies (20 atoms, 48 k-points, bands at 37 k-points): 12 s on 16 vCPUs (AMD EPYC).", "r²SCAN single point with band energies (20 atoms, 48 k-points, bands at 14 k-points): 19 s on 4 vCPUs (AMD EPYC).", "Together these used 15 vCPU-minutes."]}}